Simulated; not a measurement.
{"formula": "Sr3CoPtO6", "space_group": "C2/c", "property": "lattice thermal conductivity", "of": {"temperature_K": 300}, "method": {"name": "harmonic phonons by finite displacements in r²SCAN+U", "program": "Our DFT code for the forces and phonopy 4.13 for the interpolation, with our own scripts for the force constants and sums", "known_error": "In our tests of r²SCAN, 11 of 136 crystals with a measured structure had an imaginary mode, and in 7 crystals whose lowest mode was at 20i to 73i cm⁻¹, VASP's lay within 9 cm⁻¹ of it."}, "notes": ["Wavevectors q are in the reciprocal axes of the conventional cell.", "The values leave out spin–orbit coupling.", "The remaining notes are on the crystal's structure and ground state.", "In our tests on oxides, the gap in r²SCAN with a U missed measured ones by 0.5 eV on average, and was about as often too wide as too narrow.", "r²SCAN+U can choose the wrong magnetic order, or give one to a crystal that really has none.", "With a U, an order of the d orbitals can distort a crystal far more than it really does."], "caution": "Some of these results are doubtful; see the notes after them.", "structure": {"cell": {"a": 9.334, "b": 9.603, "c": 6.679, "beta": 92.2}, "sites": [["Sr", "4e", 0, 0.1129, 0.25], ["Sr", "8f", 0.1836, 0.4312, 0.3859], ["Co", "4e", 0, 0.746, 0.25], ["Pt", "4c", 0.25, 0.25, 0], ["O", "8f", 0.0589, 0.3453, 0.0355], ["O", "8f", 0.1269, 0.0873, 0.9058], ["O", "8f", 0.2234, 0.3158, 0.7131]], "relaxed_in": "r²SCAN+U (U = 2.3 eV on Co)", "starting_structure": "a calculated one from the Materials Cloud three-dimensional crystals database, as copied in the data set Massive Atomic Diversity"}, "values": {"conductivity_W_per_m_K": null}, "ground_state": {"method": "r²SCAN+U", "program": "our DFT code", "energy_above_hull_meV_per_atom": 0, "magnetic_order": "ferromagnetic", "kind_of_order_is_decided_in_this_method": false}, "notes_on_the_results": {"notes": ["No conductivity was calculated, since the Boltzmann equation needs every phonon to be real.", "There are imaginary modes at 5 of the 6 wavevectors that were calculated. The lowest calculated mode is 94i cm⁻¹ at the zone-boundary point q = (1, 0, 0). It has 49% of its kinetic energy on O, 38% on Co and 13% on Sr. O moves furthest. So the crystal would distort at 0 K, unless zero-point motion prevents it. Heat can make such a structure stable, which harmonic phonons can't show.", "Its d or f orbitals are ordered, and how its modes split depends on which of their states the search found.", "The remaining notes are on the crystal's structure and ground state.", "The crystal's relaxation began in space group R-3c with 22 atoms in the primitive cell, and didn't keep that symmetry.", "The magnetic order is undecided, since the lowest states are too close to rank with confidence.", "The gap depends on the order: in r²SCAN+U and on the same k-points, another state, with opposed spins and no net moment, has a gap that is 0.17 eV wider."]}, "run_times": {"this_property": ["Our DFT code, r²SCAN+U single point, 161 runs (spin-polarised): from 19 s (22 atoms, 4×4×4 k-mesh) to 6.4 min (44 atoms, 32 k-points) on 16 vCPUs, summing to 7.7 h.", "Our DFT code, PBEsol+U single point, 4 runs (22 atoms, spin-polarised): from 13 s (16 k-points, light settings) to 33 s (32 k-points) on 4 vCPUs (AMD EPYC), summing to 79 s.", "Our DFT code, PBEsol+U search for the lowest filling of the orbitals, 2 runs (22 atoms, 12 k-points, spin-polarised, light settings): 12 s to 3.6 min each on 4 vCPUs (AMD EPYC).", "Our DFT code, PBEsol+U relaxation, 2 runs (22 atoms, spin-polarised): 21 s (32 k-points, 7 steps) and 27 s (128 k-points, 2 steps) on 16 vCPUs (AMD EPYC).", "Our DFT code, PBEsol+U single point with band energies, 3 runs (22 atoms, 128 k-points, spin-polarised): from 24 s (bands at 26 k-points) to 30 s (bands at 90 k-points) on 16 vCPUs (AMD EPYC), summing to 80 s.", "Our DFT code, PBEsol+U DFPT permittivity and Born charges with their ground state (22 atoms, 48 k-points, 6×6×6 k-mesh for the field's response in a reduced basis, spin-polarised): 5.3 min on 16 vCPUs (AMD EPYC).", "phonopy, phonon spectrum and thermal properties from given force constants (22 atoms): 18 s on 4 vCPUs (Intel Xeon).", "phonopy, phonon density of states from given force constants (22 atoms): 5 s on 4 vCPUs (Intel Xeon).", "Together these used 126 vCPU-hours."]}}